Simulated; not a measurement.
{"formula": "C11H13BrO3", "space_group": "C2", "property": "electric field gradients and quadrupole couplings", "method": {"name": "r²SCAN+rVV10", "program": "dft", "known_error": "In our tests on 74 crystals, 83 quadrupole couplings of various elements lay typically 10% from the measured ones, and within 25% four times in five, though small ones can be far off."}, "notes": ["The gradients are for atoms at rest. Vzz is the tensor's principal value of largest size. A coupling is the size of eQVzz/h, for the isotope's tabulated quadrupole moment Q (Stone, IAEA, INDC(NDS)-0833, 2021). A site's number counts its element's sites in the structure's order.", "Our tests had no ²H. Where water or a CH₃, NH₃ or NH₄ group turns, a measured coupling is an average, and can be far smaller.", "The remaining notes are on the crystal's structure and ground state.", "In a crystal of molecules, the gap in r²SCAN+rVV10 was typically 35 to 45% narrower than by G₀W₀ in our tests."], "caution": "Some of these results are doubtful; see the notes after them.", "structure": {"cell": {"a": 18.807, "b": 5.627, "c": 12.16, "beta": 122.1}, "sites": [["C", "4c", 0.064, 0.0006, 0.4136], ["C", "4c", 0.0796, 0.3658, 0.17], ["C", "4c", 0.0928, 0.7435, 0.4287], ["C", "4c", 0.1032, 0.67, 0.3189], ["C", "4c", 0.1227, 0.612, 0.811], ["C", "4c", 0.1341, 0.5723, 0.7087], ["C", "4c", 0.1479, 0.8282, 0.8757], ["C", "4c", 0.1711, 0.7442, 0.6722], ["C", "4c", 0.1784, 0.7031, 0.5558], ["C", "4c", 0.1867, 0, 0.8438], ["C", "4c", 0.1983, 0.9563, 0.7417], ["H", "4c", 0.0039, 0.0266, 0.3227], ["H", "4c", 0.0381, 0.213, 0.1304], ["H", "4c", 0.0475, 0.6229, 0.4296], ["H", "4c", 0.0665, 0.4951, 0.095], ["H", "4c", 0.0565, 0.0498, 0.4936], ["H", "4c", 0.0932, 0.4789, 0.8381], ["H", "4c", 0.11, 0.1206, 0.4153], ["H", "4c", 0.1143, 0.4049, 0.6566], ["H", "4c", 0.1449, 0.3094, 0.2177], ["H", "4c", 0.2073, 0.1657, 0.8969], ["H", "4c", 0.2234, 0.8303, 0.5577], ["H", "4c", 0.2285, 0.0905, 0.716], ["H", "4c", 0.2599, 0.4373, 0.6167], ["O", "4c", 0.0644, 0.4669, 0.2645], ["O", "4c", 0.1436, 0.78, 0.2836], ["O", "4c", 0.2016, 0.4665, 0.5487], ["Br", "4c", 0.1281, 0.8903, 0.0112]], "relaxed_in": "r²SCAN+rVV10", "starting_structure": "a measured one from the Crystallography Open Database"}, "values": {"sites": {"C1": {"Vzz_1e21_V_per_m2": 1.12, "asymmetry": 0.41}, "C2": {"Vzz_1e21_V_per_m2": 4.96, "asymmetry": 0.05}, "C3": {"Vzz_1e21_V_per_m2": 0.92, "asymmetry": 0.89}, "C4": {"Vzz_1e21_V_per_m2": 3.83, "asymmetry": 0.98}, "C5": {"Vzz_1e21_V_per_m2": 2.57, "asymmetry": 0.23}, "C6": {"Vzz_1e21_V_per_m2": 2.92, "asymmetry": 0.08}, "C7": {"Vzz_1e21_V_per_m2": -3.51, "asymmetry": 0.68}, "C8": {"Vzz_1e21_V_per_m2": 2.77, "asymmetry": 0.26}, "C9": {"Vzz_1e21_V_per_m2": 3.03, "asymmetry": 0.38}, "C10": {"Vzz_1e21_V_per_m2": 2.64, "asymmetry": 0.22}, "C11": {"Vzz_1e21_V_per_m2": 3.01, "asymmetry": 0.04}, "H1": {"Vzz_1e21_V_per_m2": 2.8, "asymmetry": 0.04, "isotope": "2H", "quadrupole_coupling_size_MHz": 0.194, "highest_NQR_line_MHz": 0.147}, "H2": {"Vzz_1e21_V_per_m2": 2.77, "asymmetry": 0.1, "isotope": "2H", "quadrupole_coupling_size_MHz": 0.191, "highest_NQR_line_MHz": 0.148}, "H3": {"Vzz_1e21_V_per_m2": 2.69, "asymmetry": 0.02, "isotope": "2H", "quadrupole_coupling_size_MHz": 0.186, "highest_NQR_line_MHz": 0.14}, "H4": {"Vzz_1e21_V_per_m2": 2.75, "asymmetry": 0.09, "isotope": "2H", "quadrupole_coupling_size_MHz": 0.19, "highest_NQR_line_MHz": 0.147}, "H5": {"Vzz_1e21_V_per_m2": 2.83, "asymmetry": 0.03, "isotope": "2H", "quadrupole_coupling_size_MHz": 0.195, "highest_NQR_line_MHz": 0.148}, "H6": {"Vzz_1e21_V_per_m2": 2.89, "asymmetry": 0.07, "isotope": "2H", "quadrupole_coupling_size_MHz": 0.199, "highest_NQR_line_MHz": 0.153}, "H7": {"Vzz_1e21_V_per_m2": 2.77, "asymmetry": 0.04, "isotope": "2H", "quadrupole_coupling_size_MHz": 0.191, "highest_NQR_line_MHz": 0.145}, "H8": {"Vzz_1e21_V_per_m2": 2.86, "asymmetry": 0.05, "isotope": "2H", "quadrupole_coupling_size_MHz": 0.198, "highest_NQR_line_MHz": 0.151}, "H9": {"Vzz_1e21_V_per_m2": 2.76, "asymmetry": 0.1, "isotope": "2H", "quadrupole_coupling_size_MHz": 0.19, "highest_NQR_line_MHz": 0.147}, "H10": {"Vzz_1e21_V_per_m2": 2.88, "asymmetry": 0.06, "isotope": "2H", "quadrupole_coupling_size_MHz": 0.199, "highest_NQR_line_MHz": 0.152}, "H11": {"Vzz_1e21_V_per_m2": 2.5, "asymmetry": 0.03, "isotope": "2H", "quadrupole_coupling_size_MHz": 0.173, "highest_NQR_line_MHz": 0.131}, "H12": {"Vzz_1e21_V_per_m2": 2.79, "asymmetry": 0.07, "isotope": "2H", "quadrupole_coupling_size_MHz": 0.193, "highest_NQR_line_MHz": 0.148}, "H13": {"Vzz_1e21_V_per_m2": 3.6, "asymmetry": 0.14, "isotope": "2H", "quadrupole_coupling_size_MHz": 0.249, "highest_NQR_line_MHz": 0.196}, "O1": {"Vzz_1e21_V_per_m2": 15.5, "asymmetry": 0.31, "isotope": "17O", "quadrupole_coupling_size_MHz": 9.62, "highest_NQR_line_MHz": 2.83}, "O2": {"Vzz_1e21_V_per_m2": -14.1, "asymmetry": 0.14, "isotope": "17O", "quadrupole_coupling_size_MHz": 8.71, "highest_NQR_line_MHz": 2.6}, "O3": {"Vzz_1e21_V_per_m2": -16.3, "asymmetry": 0.99, "isotope": "17O", "quadrupole_coupling_size_MHz": 10.1, "highest_NQR_line_MHz": 2.67}, "Br": {"Vzz_1e21_V_per_m2": 72.8, "asymmetry": 0.09, "Vzz_axis": "towards a neighbouring C", "isotope": "79Br", "quadrupole_coupling_size_MHz": 543, "highest_NQR_line_MHz": 272}}}, "ground_state": {"method": "r²SCAN+rVV10", "program": "dft", "energy_above_hull_meV_per_atom": 188, "magnetic_order": "none"}, "notes_on_the_results": {"notes": ["Among the atoms of Br, Vzz lies along 2 different directions.", "By Löwdin's projections, Br's p orbital along the axis of Vzz holds 1.20 electrons, and the two across it 1.94 each on average. These counts move charge from anions to cations, so they compare only between sites with like neighbours, and to about 0.03 electron. In our tests such counts followed large changes of a gradient, but not always those of about 10%.", "Where the asymmetry is near 1, Vzz's sign and axis say little.", "The remaining notes are on the crystal's structure and ground state.", "Its volume ends 8% smaller than in the measured structure from which it began. The calculation leaves out thermal and zero-point expansion."]}, "run_times": {"this_property": ["r²SCAN+rVV10 single point with electric field gradients (56 atoms, 81 k-points): 29 s on 16 vCPUs (AMD EPYC).", "r²SCAN+rVV10 single point (56 atoms, 81 k-points): 37 s on 16 vCPUs (AMD EPYC).", "Together these used 18 vCPU-minutes."]}}